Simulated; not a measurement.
{"formula": "Rb2Ge3P3", "space_group": "C2/m", "property": "refractive index and optical absorption", "method": {"name": "r²SCAN+rVV10 by independent particles, moved to HSE06's gap, without excitons, local fields, phonons or spin–orbit coupling", "program": "dft", "known_error": "In our tests on 54 crystals with direct gaps over 1.2 eV, it missed the refractive index measured below the gap by 3% on average, while Abbe numbers were about a quarter too high, and absorption near the edge was often only half the measured."}, "notes": ["The onsets share the error of HSE06's gap. In our tests on 150 semiconductors to which it gave 1 to 4 eV, HSE06 missed the measured gap by 0.3 eV on average, and was up to about 1 eV too narrow in ionic ones.", "Coordinates of k are in the reciprocal axes of the conventional cell.", "The remaining notes are on the crystal's structure and ground state.", "The gap in r²SCAN+rVV10 is typically 20 to 30% too narrow, by our tests."], "caution": "Some of these results are doubtful; see the notes after them.", "values": {"refractive_index_at_long_wavelengths": 2.75, "electronic_permittivity": 7.56, "refractive_index_at_589_nm": 3.13, "refractive_index_at_589_nm_by_polarisation": {"at 41° from c": 2.92, "at 47° from a": 3.19, "along b": 3.27}, "birefringence_at_long_wavelengths": 0.281, "birefringence_at_589_nm": 0.355, "abbe_number": null, "onset_of_direct_absorption_at_1_per_μm_eV": 2.27, "onset_above_band_gap_eV": 0.33, "onset_of_direct_absorption_at_10_per_μm_eV": 2.88, "direct_absorption_at_589_nm_per_μm": 0.16, "efficiency_of_an_ideal_solar_cell_0.5_μm_thick_by_direct_absorption_percent": 14.5}, "structure": {"cell": {"a": 18.472, "b": 3.661, "c": 12.784, "beta": 95.56}, "sites": [["Rb", "4i", 0.138, 0, 0.0384], ["Rb", "4i", 0.1843, 0, 0.3761], ["Ge", "4i", 0.0169, 0, 0.2411], ["Ge", "4i", 0.0394, 0, 0.5847], ["Ge", "4i", 0.3422, 0, 0.2366], ["P", "4i", 0.2317, 0, 0.8082], ["P", "4i", 0.3798, 0, 0.4207], ["P", "4i", 0.4517, 0, 0.1593]], "relaxed_in": "r²SCAN+rVV10", "starting_structure": "a guess, made by putting other elements into another crystal's structure, and relaxing or resizing it with learned potentials"}, "ground_state": {"method": "r²SCAN+rVV10", "program": "dft", "energy_above_hull_meV_per_atom": 0, "magnetic_order": "none"}, "notes_on_the_results": {"notes": ["Every transition is moved up by 0.40 eV, which makes the least direct gap 2.09 eV, as in HSE06. The band gap in HSE06 is 1.94 eV, and without phonons nothing is absorbed between the two.", "The transition across r²SCAN+rVV10's least direct gap, at the zone-boundary point k = (1, 0, 0), is forbidden or nearly so: its Kane energy 2|p|²/m is under 0.01 eV. The first transition at that point whose mean Kane energy is 1 eV or more lies 0.86 eV higher.", "Some polarisation reaches 1 per μm at 2.19 eV, and at 2.42 eV all of them do, a spread of 0.23 eV. The first polarisation lies at 16° from a and the last at 8° from c, 60° apart. In between, the strongest absorption falls back to 1.4 per μm, at 2.37 eV.", "Up to 9 eV, the mean ε₂, smoothed by 0.1 eV, has a peak of 15 at 4.6 eV.", "Light of 589 nm lies above the direct gap, so the index there is the real part of a complex one, which we haven't tested and which can change fast with the wavelength. The mean index rises by 0.4777 from 656 to 486 nm, for an Abbe number of 4.5, which doesn't count, since the crystal absorbs at or near those wavelengths.", "Sunlight (AM1.5G) offers 16.0 mA/cm² above the band gap of 1.94 eV, of which a film 500 nm thick on a mirror, with no reflection at its front, absorbs 9.7 by direct transitions. With only the radiative loss of a perfect absorber with that gap, a film's efficiency would be 14.5%."]}, "run_times": {"this_property": ["HSE06 single point with band energies (16 atoms, 60 k-points, bands at 7 k-points): 23 s on 32 vCPUs (Intel Xeon).", "r²SCAN+rVV10 single point with independent-particle optics (16 atoms, 60 k-points, 153 bands, k·p interpolation between the k-points): 29 s on 16 vCPUs (AMD EPYC).", "r²SCAN+rVV10 single point with independent-particle optics (16 atoms, 60 k-points, 1 k-point for the optics, 29 empty bands): 24 s on 16 vCPUs (AMD EPYC).", "Together these used 26 vCPU-minutes."]}}